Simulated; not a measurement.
{"formula": "Sr2Pd4Zn5", "space_group": "Fmmm", "property": "optical response and colour of a metal", "method": {"name": "r²SCAN", "program": "dft", "known_error": "In our tests on 21 metals, its reflectance near 633 nm missed the measured one by 4 percentage points in the median, but by 19 to 28 in copper, TiN and AuAl₂, and in an earlier test by 38 in VN."}, "notes": ["The spectrum is that of independent particles, without local fields or spin–orbit coupling. The free electrons' damping isn't calculated, but taken as 0.1 eV. The transitions between bands are smeared by 0.1 eV, and their lifetimes, which would smooth peaks and dips, are left out.", "A reflectance is a flat surface's at normal incidence, and the colour is that of its mirror reflection in daylight. They and ε are means over polarisations. The film is free-standing and has that mean ε, and the sunlight is AM1.5G. The sphere is far smaller than the wavelength, and a value for a range is a mean over photon energy.", "The lowest plasmon is taken as the first energy at which ε₁ rises through zero with an ε₂ under 2, or under 5 if that zero is sharp. The strongest peak of energy loss can lie far higher."], "structure": {"cell": {"a": 5.514, "b": 9.791, "c": 15.89}, "sites": [["Sr", "8i", 0, 0, 0.3549], ["Pd", "16m", 0, 0.163, 0.1252], ["Zn", "4a", 0, 0, 0], ["Zn", "8e", 0.25, 0.25, 0], ["Zn", "8f", 0.25, 0.25, 0.25]], "relaxed_in": "r²SCAN", "starting_structure": "a calculated one from the Alexandria database"}, "values": {"unscreened_plasma_energy_of_free_electrons_eV": 3.86, "least_unscreened_plasma_energy_over_polarisations_eV": 2.74, "polarisation_of_plasmon_and_onset": "along c", "lowest_plasmon_eV": 7.0, "interband_onset_eV": null, "reflectance_percent": {"450 nm": 49, "550 nm": 62, "633 nm": 69, "650 nm": 69}, "permittivity_at_633_nm": {"ε1": -11, "ε2": 12}, "interband_ε2": {"0.5 eV": 65, "0.75 eV": 40, "1 eV": 48, "1.25 eV": 31, "1.5 eV": 24, "2 eV": 11, "3 eV": 6.9, "5 eV": 4.1}, "plasmonic_quality_−ε1/ε2_at_633_nm": 0.92, "colour_CIELAB": {"L*": 83, "a*": 2, "b*": 12, "C*": 12}, "sunlight_absorbed_by_an_opaque_piece_percent": 35, "daylight_through_a_10_nm_film_percent": 40, "width_of_hyperbolic_range_eV": 0.0, "absorption_of_a_small_sphere_in_water_um2_per_um3": {"400 to 700 nm": 27, "700 to 1350 nm": 4.3}, "mean_interband_ε2_from_800_to_2500_nm": 39}, "ground_state": {"method": "r²SCAN", "program": "dft", "energy_above_hull_meV_per_atom": 26, "magnetic_order": "none"}, "notes_on_the_results": {"notes": ["The free electrons' plasma energy is 3.86 eV (2.7 along a, 3.0 along b and 5.3 along c). The plasmon is given for light polarised along c, where the crystal conducts best. With the transitions between bands, the lowest plasmon lies at 7.00 eV, where that polarisation's ε₁ rises through zero and ε₂, with the free electrons' part, is 1.8. By axis, the lowest plasmons are: none under 8 eV (a zero at 0.44 eV is too damped) along a, none under 8 eV (a zero at 0.65 eV is too damped) along b and 7.00 eV along c.", "For light polarised along c, the ε₂ of the transitions between bands is already over 1 at 0.3 eV, the lowest energy that is looked at, so no onset is given. A clear window, in which it stays under 1 just above the plasmon, is looked for only where the plasmon lies under 5 eV.", "At 633 nm, by axis, ε is −11 + 15i along a, −5.9 + 13i along b and −17 + 8.7i along c. Depending on the polarisation, it reflects 67% along a, 58% along b and 81% along c, a contrast of 23 points.", "The absorption of a small sphere of it in water has no strong, clear peak between 0.5 and 5 eV, but rises to 105 μm² per μm³ by 5 eV. The sphere's plasmon needs ε₁ near −3.5 and a small ε₂.", "From 5.47 eV to 6.99 eV, ε₁ is negative for one polarisation and positive for another, and that is the widest of several such stretches. But to count as hyperbolic it has to be larger in size than ε₂ in both, and no such range is 0.05 eV wide. Within that stretch it comes nearest at 6.59 eV, where ε is −0.40 + 2.6i along a, 0.51 + 3.0i along b and −0.33 + 2.0i along c."]}, "run_times": {"this_property": ["r²SCAN single point with independent-particle optics (11 atoms, 320 k-points, 160-point k-mesh for the optics, 170 bands, k·p interpolation between the k-points): 3.8 min on 4 vCPUs (AMD EPYC)."]}}